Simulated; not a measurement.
{"formula": "Rb2NaPbF6", "space_group": "I4/m", "property": "a calculation that gave no result", "of": {"calculation": "magnetocrystalline anisotropy", "settings": {"functional": "r2SCAN", "self-consistent": false}}, "method": {"name": "magnetocrystalline anisotropy, for the crystal as relaxed in r²SCAN", "program": "dft"}, "notes": ["The remaining notes are on the crystal's structure and ground state.", "r²SCAN can choose the wrong magnetic order, or give one to a crystal that really has none."], "caution": "The crystal's structure or ground state is in some doubt; see the notes after the results.", "structure": {"cell": {"a": 6.266, "c": 9.022}, "sites": [["Rb", "4d", 0, 0.5, 0.25], ["Na", "2a", 0, 0, 0], ["Pb", "2b", 0, 0, 0.5], ["F", "4e", 0, 0, 0.252], ["F", "8h", 0.2101, 0.2928, 0]], "relaxed_in": "r²SCAN", "starting_structure": "a calculated one from the Open Quantum Materials Database"}, "ground_state": {"method": "r²SCAN", "program": "dft", "energy_above_hull_meV_per_atom": 41, "magnetic_order": "antiferromagnetic"}, "notes_on_the_results": {"notes": ["The anisotropy is not settled, since the spins' response to spin–orbit coupling could not be solved in second variation. Self-consistent runs, which don't need that response, weren't made.", "The remaining notes are on the crystal's structure and ground state.", "In r²SCAN, a gap as narrow as this crystal's is often half the real one, or less.", "By the formula's charges, its Pb has a partly filled s shell, so in the real crystal those ions may split into two valences, and have no moments. In our tests the lowest forms of BaBiO₃, SrBiO₃ and BiO₂ had two Bi sites and no moments."]}, "run_times": {"this_calculation": ["r²SCAN single point with force-theorem magnetic anisotropy, stopped by an error (20 atoms, 54 k-points, spin-polarised): 15 s on 16 vCPUs (AMD EPYC).", "r²SCAN single point (20 atoms, 54 k-points, spin-polarised): 8 s on 4 vCPUs (AMD EPYC).", "pymatgen, Ewald sums of magnetic dipoles: 1 s on 4 vCPUs (AMD EPYC).", "Together these used 4.6 vCPU-minutes."]}}